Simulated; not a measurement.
{"formula": "MgSiP2", "space_group": "Pna2_1", "property": "Seebeck coefficient against doping and temperature", "of": {"carriers": "holes"}, "method": {"name": "Boltzmann equation at a constant relaxation time, on r²SCAN's bands with spin–orbit coupling", "program": "The DFT code and BoltzTraP2 26.3.1", "known_error": "In our only tests with gaps over 1 eV in r²SCAN, on three oxides and TiCoSb, whose gaps reach 2.2 eV, it fell short of all 14 measured coefficients, typically by a third. Our checks add no k-points between the lines that a note describes, so a value can occasionally be off by several times what they show, above all where many bands cross near an edge, as in a supercell."}, "notes": ["Each mass is that of one parabolic band with as many holes and the same conductivity or Seebeck coefficient.", "The values without an axis are for grains of all orientations side by side.", "While one sign of carrier conducts, the coefficient depends on how the relaxation time changes with energy, and not on its length. The second set of values has scattering in proportion to the density of states, which in doped crystals missed measurements by more, nearly always falling short, and sometimes had the wrong sign.", "Doping only moves the Fermi level in the static crystal's bands, which is crude at 10²¹ per cm³. Phonon drag and polarons are left out, and whether the crystal can be so doped or so heated isn't calculated.", "The remaining notes are on the crystal's structure and ground state.", "The gap in r²SCAN is typically 20 to 30% too narrow, by our tests."], "structure": {"cell": {"a": 6.574, "b": 8.04, "c": 6.349}, "sites": [["Mg", "4a", 0.0881, 0.1205, 0], ["Si", "4a", 0.0694, 0.626, 0.0038], ["P", "4a", 0.0524, 0.6072, 0.3593], ["P", "4a", 0.1029, 0.1458, 0.3997]], "relaxed_in": "r²SCAN", "starting_structure": "a calculated one from the Alexandria database"}, "values": {"net_doping_per_cm3": [1e+18, 1e+19, 1e+20, 1e+21], "seebeck_coefficient_microvolt_per_K": {"300 K": [462, 269, 110, 79], "600 K": [599, 403, 228, 130], "900 K": [705, 507, 318, 168]}, "seebeck_coefficient_with_scattering_by_density_of_states_microvolt_per_K": {"300 K": [403, 210, 52, -32], "600 K": [502, 305, 121, -7], "900 K": [582, 384, 192, 35]}, "seebeck_coefficient_by_axis_microvolt_per_K": {"a": {"300 K": [453, 259, 95, 52], "600 K": [567, 371, 192, 95], "900 K": [664, 466, 278, 137]}, "b": {"300 K": [483, 290, 131, 70], "600 K": [620, 423, 243, 122], "900 K": [713, 516, 324, 165]}, "c": {"300 K": [489, 296, 148, 119], "600 K": [685, 490, 313, 179], "900 K": [778, 580, 386, 206]}}, "conductivity_over_relaxation_time_1e18_per_ohm_m_s": {"300 K": [0.043, 0.42, 3.5, 21], "600 K": [0.03, 0.3, 2.7, 18], "900 K": [0.02, 0.2, 1.9, 15]}, "conductivity_over_relaxation_time_by_axis_1e18_per_ohm_m_s": {"a": {"300 K": [0.091, 0.89, 6.8, 25], "600 K": [0.055, 0.54, 4.6, 21], "900 K": [0.031, 0.31, 2.8, 17]}, "b": {"300 K": [0.024, 0.24, 2.3, 17], "600 K": [0.02, 0.2, 1.9, 14], "900 K": [0.015, 0.14, 1.4, 11]}, "c": {"300 K": [0.014, 0.14, 1.4, 20], "600 K": [0.016, 0.16, 1.6, 18], "900 K": [0.016, 0.16, 1.6, 16]}}, "undoped_seebeck_coefficient_microvolt_per_K": {"900 K": null}, "undoped_seebeck_coefficient_with_scattering_by_density_of_states_microvolt_per_K": {"900 K": null}, "undoped_seebeck_coefficient_by_axis_microvolt_per_K": {"a": {"900 K": null}, "b": {"900 K": null}, "c": {"900 K": null}}, "undoped_conductivity_over_relaxation_time_1e18_per_ohm_m_s": {"900 K": null}, "undoped_conductivity_over_relaxation_time_by_axis_1e18_per_ohm_m_s": {"a": {"900 K": null}, "b": {"900 K": null}, "c": {"900 K": null}}, "undoped_carriers_of_each_sign_per_cm3": {"900 K": 380000000000000.0}, "fermi_level_below_the_valence_band_top_eV": {"300 K": [-0.08, -0.01, 0.08, 0.24], "600 K": [-0.22, -0.1, 0.03, 0.2], "900 K": [-0.42, -0.24, -0.06, 0.15]}, "conductivity_mass_in_electron_masses": {"300 K": [0.65, 0.67, 0.81, 1.4], "600 K": [0.93, 0.94, 1.0, 1.6], "900 K": [1.4, 1.4, 1.5, 1.9]}, "seebeck_mass_in_electron_masses": {"300 K": [0.78, 0.79, 0.87, 2.7], "600 K": [1.1, 1.1, 1.3, 2.5], "900 K": [1.7, 1.7, 1.8, 2.4]}, "highest_power_factor_over_relaxation_time_1e10_W_per_m_K2_s": {"300 K": 13, "600 K": 30, "900 K": 41}, "doping_at_that_power_factor_per_cm3": {"300 K": 1e+21, "600 K": 1e+21, "900 K": 1e+21}, "seebeck_coefficient_at_that_power_factor_microvolt_per_K": {"300 K": 79, "600 K": 130, "900 K": 168}, "with_a_coefficient_of_at_least_100_microvolt_per_K": {"highest_power_factor_over_relaxation_time_1e10_W_per_m_K2_s": {"300 K": 4.3}, "doping_at_that_power_factor_per_cm3": {"300 K": 6e+19}, "seebeck_coefficient_at_that_power_factor_microvolt_per_K": {"300 K": 135}}, "gap_of_these_bands_eV": 2.12}, "ground_state": {"method": "r²SCAN", "program": "dft", "energy_above_hull_meV_per_atom": 0, "magnetic_order": "none"}, "notes_on_the_results": {"notes": ["The bands have a gap of 2.12 eV, against a gap of 2.12 eV without spin–orbit coupling.", "Within 0.3 eV of their top, the valence bands have maxima at Γ (one valley), at Γ (one valley, 0.17 eV lower), at the zone-boundary point k = (0, 0.5, 0.5) (one valley, 0.23 eV lower), at the zone-boundary point k = (0, 0.5, 0.5) (one valley, 0.26 eV lower) and further off at other points. Here k is in the reciprocal axes of the conventional cell. Valleys with a barrier of under 15 meV between them count as one. Where two bands cross, the interpolation can make the crossing look like a valley.", "The sums count the calculated bands' states within 1.2 eV of the band edges, with BoltzTraP2's limit on the Fermi function's argument (fd._FD_XMAX) set to 60. For the second set, our script finds the mean squared velocity at each energy in bins of 0.005 meV, on up to eight randomly shifted k-meshes.", "BoltzTraP2 interpolated the bands from 1,025 k-points that symmetry leaves distinct, and misses further points near the edges by about 2 meV. The crystal's lattice planes lie up to 8.0 Å apart, so each k-point near a band edge was put on a line of 16 across the zone, at right angles to those planes. As a check, the sums were repeated with lines of half as many, and with a Fourier series that is smoother from one line to the next, each time with other random shifts. That changes the given tables of Seebeck coefficients and conductivities by 2% or less, with a coefficient's size taken as at least 86 μV/K and at most 500. Any that it changes by over 5%, or doesn't give, is null, as is an axis's coefficient wherever its conductivity is. So is any mass or power factor that rests on one, or itself changes by over 10%, or whose best doping isn't settled.", "The undoped values hang on the gap, and the coefficient above all on the assumption that electrons and holes have the same relaxation time. At 900 K they hold only for a perfect crystal, since a real one's defects can outnumber so few carriers. At 300 and 600 K so few carriers cross the gap that they aren't given.", "The highest power factor is sought among the dopings of 10¹⁷ to 10²¹ per cm³ that give the coefficient the carriers' own sign, and leave the Fermi level within 0.5 eV of the gap. At 300, 600 and 900 K it is still rising at one of those limits. At 300 K its coefficient is under 100 μV/K in size, so the carriers' own conduction of heat would leave a poor thermoelectric."]}, "run_times": {"this_property": ["r²SCAN+SOC single point with band energies, 4 runs (16 atoms, 36 k-points): from 19 s (bands at 30 k-points) to 77 s (bands at 252 k-points) on 16 vCPUs (AMD EPYC), summing to 2.8 min.", "r²SCAN+SOC single point with band energies, 3 runs (16 atoms, 36 k-points): from 2.9 min (bands at 194 k-points) to 3.7 min (bands at 193 k-points) on 16 vCPUs (Intel Xeon), summing to 10 min.", "BoltzTraP2, band interpolation and Boltzmann transport, 3 runs (16 atoms, 28 bands): from 41 s to 2.0 min (both of those: 1,025 irreducible k-points) on 4 vCPUs (AMD EPYC), summing to 4.5 min.", "BoltzTraP2, band interpolation and search for valleys (16 atoms, 28 bands, 451 irreducible k-points): 14 s on 4 vCPUs (AMD EPYC).", "Together these used 3.7 vCPU-hours."]}}